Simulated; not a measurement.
{"title": "HF breaking its H–F bond, on bare Cu(111)", "sort": "an etchant's dissociation", "process": "chemical etching, by neutral molecules or atoms in a vacuum, with no ions, light or solvent", "equation": "the surface + HF(g) → F (on 3 Cu) + H (on 3 Cu)", "notation": "A star marks an atom that is bound to the rest of the solid, a dot a dangling bond, and (g) one molecule or atom in the gas.", "surface": "bare Cu(111).", "molecules": ["HF, hydrogen fluoride"], "series": [{"series": "A molecule breaks one of its bonds on a bare surface (the surface: bare Cu(111))", "what_changes": "the etchant", "here": "HF"}, {"series": "A molecule breaks one of its bonds on a bare surface (the etchant: HF)", "what_changes": "the surface and its site", "here": "bare Cu(111)"}], "method": {"slab": "The slab was cut from the bulk crystal, with 4 atomic layers. The lowest 2 are held at the bulk's places. For this record DFT relaxed all but the 32 held atoms of the slab's 64 (Cu₆₄), in a periodic cell of 10.07 by 10.07 Å at 120° (0.88 nm²) that is 22.5 Å high.", "dft": "Plane-wave PAW DFT, with a cutoff of 570 eV (around which the plane waves fade out), a 4×4 mesh of k-points shifted from Γ by 0.5 and 0.5 of a step, Gaussian smearing of 0.2 eV and a dipole correction. Each gas is one molecule in a box, at the same cutoff. Structures were converged on r²SCAN+rVV10's own forces, to 0.03 eV/Å unless a doubt says otherwise, by our optimiser, in which a learned potential only chooses the next point. Each energy is then a single point with a search for lower electronic states, magnetic ones included. The values in rev-vdW-DF2 and RPBE are such single points on r²SCAN+rVV10's structures, and not those methods' own minima or saddles. RPBE has no dispersion term, so can put a state that dispersion binds, as it does a large adsorbed molecule, far too high.", "search": "Paths were searched with the potential PET-MAD (PET-MAD-S 1.6, learned from r²SCAN without spin), with D3(BJ) added. From 1 choice of reacting atoms it relaxed 96 poses with the bonds half made, tried to climb from 3 of them to saddles, and drove the bonds from 10 other starts, and found 13 paths, repeats included. 3 of the lowest paths were then tried in DFT. The record gives one that runs downhill from the gas if there is one, and otherwise the lowest, preferring those without side reactions. Each saddle has a negative curvature in DFT, and was followed down on both sides. A lower path, or another reaction altogether, may exist. Any barrier between the gas and the path's start wasn't searched for in DFT. Beside those counts, a second search from 23 new starts, with another learned potential, offered DFT one further path. The path that is given came from it. The lowest product was sought from poses of the whole gas, and then by 410 relaxations in another learned potential, with the fragments set down at random sites or as in like cases' products. DFT relaxed 4 of the forms that those searches gave. The times that are listed leave out those searches' runs on the potentials.", "zero_point_terms": "They are harmonic, from the vibrations of 4 atoms at and around the reacting bonds, with all the others held.", "warnings": "The optimiser's points go through the program's interface for dynamics, which can warn of a trajectory's energy whenever the search jumps to an unrelated structure. A real change of electronic state at a given structure shows against its single point, and is then listed as a doubt."}, "known_errors": ["This sort of step hasn't been checked against measurements. Where 17 saddles from the same search were set against experiments, mostly for small molecules on silicon and metals, r²SCAN+rVV10's energy from the gas was off by 0.38 eV on average (70% of their mean size), and too low in 16. In a related check of 14 measured bonds of H, O, Cl and I atoms to metals, r²SCAN+rVV10 overbound by a mean 12% (28% in the four with a halogen), where RPBE erred by 5%.", "In a random 44 steps with a whole barrier, a harder search from another seed moved that by a mean 0.04 eV (3%), and lowered no highest saddle by over 0.05 eV, but in two it found only a barrier 0.3 or 0.5 eV (5 or 48%) higher. Of eight with a partial or stray path, it lowered one by 1.05 eV (75% of those barriers' mean). Of 11 with no barrier, it gave a saddle in one. ", "Energies are electronic ones, extrapolated to no smearing, with no zero-point, thermal or entropy terms and no spin–orbit coupling. They hold for this slab and coverage, and the slab's size wasn't varied for this case."], "reacting_bonds": {"mechanism_searched": "One H–F bond parts. The halves were drawn towards open atoms of the surface, but are free to end anywhere, or to part further.", "site_and_mechanism": "with F drawn to Cu and H to Cu", "bonds_to_break": ["F65–H66"], "pairs_that_the_search_drew_together": ["Cu49–F65", "Cu50–H66"]}, "outcome": "One saddle was found on the path.", "values": [{"quantity": "barrier", "definition": "The energy of the saddle less that of the path's start.", "eV": {"r²SCAN+rVV10": 0.78, "rev-vdW-DF2": 0.88, "RPBE": 1.12}, "agreement": "The slab's 2 methods with dispersion span 0.10 eV, or 13% of r²SCAN+rVV10's value.", "zero_point_term_to_add_eV": {"r²SCAN+rVV10": -0.14}}, {"quantity": "saddle's energy from the gas", "definition": "The energy of the saddle less that of the reactants apart. It's negative where the saddle lies below the gas's level.", "eV": {"r²SCAN+rVV10": 0.58, "rev-vdW-DF2": 0.74, "RPBE": 1.13}, "agreement": "The slab's 2 methods with dispersion agree on the sign, and span 0.16 eV, or 28% of r²SCAN+rVV10's value. RPBE, without dispersion, has the same sign as r²SCAN+rVV10.", "zero_point_term_to_add_eV": {"r²SCAN+rVV10": -0.13}}, {"quantity": "reverse barrier", "definition": "The energy of the saddle less that of the path's end.", "eV": {"r²SCAN+rVV10": 1.28, "rev-vdW-DF2": 1.01, "RPBE": 0.91}, "agreement": "The slab's 2 methods with dispersion span 0.27 eV, or 21% of r²SCAN+rVV10's value.", "zero_point_term_to_add_eV": {"r²SCAN+rVV10": -0.1}}, {"quantity": "adsorption energy", "definition": "The energy of the path's start less that of the reactants apart. It's negative where the gas binds, before it reacts. Only places near the reacting sites were searched.", "eV": {"r²SCAN+rVV10": -0.2, "rev-vdW-DF2": -0.13, "RPBE": 0.01}, "agreement": "The slab's 2 methods with dispersion agree on the sign, and span 0.07 eV, or 35% of r²SCAN+rVV10's value.", "zero_point_term_to_add_eV": {"r²SCAN+rVV10": 0.01}}, {"quantity": "reaction energy", "definition": "The energy of the path's end less that of the reactants apart. It's negative where the step releases energy. The product is the minimum in which this path ends, and may not be the lowest.", "eV": {"r²SCAN+rVV10": -0.7, "rev-vdW-DF2": -0.27, "RPBE": 0.22}, "agreement": "The slab's 2 methods with dispersion agree on the sign, and span 0.43 eV, or 61% of r²SCAN+rVV10's value. RPBE, without dispersion, has the opposite sign to r²SCAN+rVV10.", "zero_point_term_to_add_eV": {"r²SCAN+rVV10": -0.03}}], "rate_constants": {"about": "log₁₀ of rates in s⁻¹ over one saddle at one site, by harmonic transition-state theory. Each takes its method's energies, and r²SCAN+rVV10's quantum vibrations of the atoms that the zero-point terms cover, with those under 50 cm⁻¹ raised to that. The spread is that of the methods with dispersion. It isn't the whole error, since tunnelling, other paths, anharmonic motion and the other atoms' entropy are left out. None is given where a barrier is too low for the theory, or from a molecule that the method binds by under 3kT. They haven't been checked against measurements, and aren't rates of growth or etching.", "tables": [{"of": "From the gas over the saddle. It's for a free site and an ideal gas at 1 Torr, and holds while adsorbed molecules mostly desorb again. None is given where they would mostly fill the site.", "rates": [{"celsius": 25, "log10_per_second": {"r²SCAN+rVV10": -3.8, "rev-vdW-DF2": -6.6, "RPBE": -13.1}, "spread_in_decades": 2.8}, {"celsius": 250, "log10_per_second": {"r²SCAN+rVV10": -0.5, "rev-vdW-DF2": -2.1, "RPBE": -5.8}, "spread_in_decades": 1.6}, {"celsius": 600, "log10_per_second": {"r²SCAN+rVV10": 1.4, "rev-vdW-DF2": 0.5, "RPBE": -1.8}, "spread_in_decades": 0.9}]}, {"of": "From the path's start over the saddle. The molecule can desorb instead, so this doesn't rank gases by how readily they react.", "rates": [{"celsius": 25, "log10_per_second": {"r²SCAN+rVV10": 1.1, "rev-vdW-DF2": -0.6, "RPBE": null}, "spread_in_decades": 1.7}, {"celsius": 250, "log10_per_second": {"r²SCAN+rVV10": 5.6, "rev-vdW-DF2": null, "RPBE": null}}]}, {"of": "Backwards from the path's end over the saddle.", "rates": [{"celsius": 25, "log10_per_second": {"r²SCAN+rVV10": -6.3, "rev-vdW-DF2": -1.8, "RPBE": -0.1}, "spread_in_decades": 4.5}, {"celsius": 250, "log10_per_second": {"r²SCAN+rVV10": 2.6, "rev-vdW-DF2": 5.1, "RPBE": 6.1}, "spread_in_decades": 2.5}, {"celsius": 600, "log10_per_second": {"r²SCAN+rVV10": 7.4, "rev-vdW-DF2": 8.9, "RPBE": 9.5}, "spread_in_decades": 1.5}]}]}, "notes": ["A separate search over sites and conformers found no product of this equation alone that lies more than 0.05 eV below this path's."], "states": {"about": "All of these are r²SCAN+rVV10's, unless a key names another method. An atom's number is its place in the cell, and a bonded neighbour is any atom within about 1.3 times the sum of the covalent radii, which at a saddle can be a mere contact. Energies count from the surface before the step, with any arriving gas far away. An imaginary wavenumber is from DFT's curvature along a direction that the optimiser's model gave, so its size is a lower limit. Stiff vibrations are the harmonic ones above 1300 cm⁻¹, of the atoms around the reacting bonds alone. Where a molecule has no bound empty level, its LUMO is a state of its box. A d band's centre is taken from 10 eV below the Fermi level to 5 eV above. The dipole is the whole cell's, and is positive where its positive end is on top.", "in_order": [{"state": "the surface before the step", "is": "a minimum", "bonded_neighbours_Å": {"Cu49": "9 Cu at 2.50 to 2.52", "Cu50": "9 Cu at 2.50 to 2.52"}, "bader_charges_e": {"Cu49": -0.03, "Cu50": -0.03}, "work_function_eV": 4.93, "d_band_centres_from_the_fermi_level_eV": {"Cu49": -2.64, "Cu50": -2.64}, "dipole_e_Å": 0.0}, {"state": "the arriving gas", "is": "a molecule of HF", "lengths_Å": {"F65–H66": 0.92}, "stiff_vibrations_per_cm": [4095], "bonded_neighbours_Å": {"F65": "H66 0.92", "H66": "F65 0.92"}, "bader_charges_e": {"F65": -0.72, "H66": 0.72}, "homo_lumo_gap_eV": {"r²SCAN+rVV10": 9.73}}, {"state": "the path's start", "is": "a minimum", "energy_eV": -0.2, "lengths_Å": {"F65–H66": 0.93, "Cu49–F65": 3.2, "Cu50–H66": 2.55}, "stiff_vibrations_per_cm": [3757], "bonded_neighbours_Å": {"Cu49": "9 Cu at 2.50 to 2.52", "Cu50": "9 Cu at 2.50 to 2.52", "F65": "H66 0.93", "H66": "F65 0.93"}, "bader_charges_e": {"Cu49": -0.01, "Cu50": -0.08, "F65": -0.74, "H66": 0.68, "sum over the atoms from the gas": -0.07}, "work_function_eV": 5.45, "dipole_e_Å": -0.25}, {"state": "the saddle", "is": "a saddle", "energy_eV": 0.58, "lengths_Å": {"F65–H66": 1.32, "Cu49–F65": 2.33, "Cu50–H66": 1.91}, "imaginary_wavenumber_per_cm": 1213, "bonded_neighbours_Å": {"Cu49": "H66 1.85, 9 Cu at 2.46 to 2.65", "Cu50": "9 Cu at 2.49 to 2.55", "F65": "none", "H66": "Cu49 1.85, Cu54 1.85"}, "bader_charges_e": {"Cu49": 0.12, "Cu50": 0.01, "F65": -0.67, "H66": 0.14, "sum over the atoms from the gas": -0.53}, "work_function_eV": 5.24, "dipole_e_Å": -0.14, "other_bonds_since_the_reactants": "Cu54–H66 formed"}, {"state": "the path's end", "is": "a minimum", "energy_eV": -0.7, "lengths_Å": {"F65–H66": 2.8, "Cu49–F65": 3.34, "Cu50–H66": 1.68}, "bonded_neighbours_Å": {"Cu49": "H66 1.72, 9 Cu at 2.49 to 2.57", "Cu50": "H66 1.68, 9 Cu at 2.48 to 2.55", "F65": "Cu58 2.01, Cu53 2.04, Cu54 2.12", "H66": "Cu50 1.68, Cu49 1.72, Cu54 1.78"}, "bader_charges_e": {"Cu49": 0.09, "Cu50": 0.1, "F65": -0.72, "H66": -0.29, "sum over the atoms from the gas": -1.01}, "work_function_eV": 5.1, "dipole_e_Å": -0.08, "other_bonds_since_the_reactants": "Cu49–H66, Cu53–F65, Cu54–F65, Cu54–H66 and Cu58–F65 formed"}]}, "structures": {"about": "Positions in Å of the reacting groups and the atoms that hold them, with the vacuum along +z. The minima and saddles are r²SCAN+rVV10's. The slab is periodic in its plane, so two bonded atoms may be printed a cell apart.", "the path's start": "Cu49 -0.01 5.82 12.13; Cu50 -1.27 8.00 12.13; Cu53 2.51 5.82 12.14; Cu54 1.25 8.00 12.14; Cu58 3.77 8.00 12.13; F65 0.38 7.09 15.05; H66 -0.14 7.34 14.31", "the saddle": "Cu49 -0.07 5.77 12.12; Cu50 -1.23 7.98 12.20; Cu53 2.50 5.82 12.20; Cu54 1.26 8.07 12.12; Cu58 3.78 8.02 12.12; F65 1.12 6.62 13.93; H66 0.12 7.19 13.28", "the path's end": "Cu49 -0.05 5.80 12.16; Cu50 -1.29 8.00 12.17; Cu53 2.52 5.74 12.17; Cu54 1.19 8.03 12.24; Cu58 3.84 8.04 12.17; F65 2.63 7.22 13.56; H66 -0.13 7.23 13.11"}, "run_times": ["search for the step's paths with the learned potential PET-MAD and D3(BJ) (66 atoms): 679 s on 16 vCPUs (AMD EPYC).", "starts for a second search with the learned potential PET-MAD and D3(BJ) (66 atoms): 164 s on 8 vCPUs (AMD EPYC).", "searches for saddles and their ends with a learned potential, and not DFT (66 atoms): 23 s on one shared H100.", "single points on a second search's paths with the learned potential PET-MAD and D3(BJ) (66 atoms): 33 s on 4 vCPUs (AMD EPYC).", "r²SCAN+rVV10 relaxation, with the learned potential PET-MAD choosing the steps, 7 runs (64 to 66 atoms): 122 to 433 s each on 16 vCPUs (AMD EPYC, AMD EPYC 9755, Intel Xeon, Intel Xeon 6975P-C, Intel Xeon Platinum 8488C).", "r²SCAN+rVV10 single point, with a search for lower electronic states, 10 runs (64 to 66 atoms): 641 to 1,412 s each on 16 vCPUs (AMD EPYC, AMD EPYC 9755, Intel Xeon Platinum 8488C).", "r²SCAN+rVV10 relaxation of a molecule in the DFT code, with the learned potential PET-MAD choosing the steps (2 atoms): 11 s on 8 vCPUs (AMD EPYC).", "r²SCAN+rVV10 single point of a molecule in the DFT code, with a search for lower electronic states (2 atoms): 17 s on 8 vCPUs (AMD EPYC).", "r²SCAN+rVV10 search for saddles and their ends in the DFT code, with the learned potential PET-MAD choosing the steps (66 atoms): 2,106 s on 16 vCPUs (AMD EPYC).", "rev-vdW-DF2 single point of a molecule in the DFT code, with a search for lower electronic states (2 atoms): 9 s on 8 vCPUs (AMD EPYC).", "RPBE single point of a molecule in the DFT code, with a search for lower electronic states (2 atoms): 6 s on 8 vCPUs (AMD EPYC).", "rev-vdW-DF2 single point, with a search for lower electronic states (64 atoms): 297 s on 16 vCPUs (AMD EPYC).", "RPBE single point, with a search for lower electronic states (64 atoms): 303 s on 16 vCPUs (AMD EPYC).", "rev-vdW-DF2 single points on 3 structures in the DFT code, with a search for lower electronic states (66 atoms): 1,238 s on 16 vCPUs (AMD EPYC).", "RPBE single points on 3 structures in the DFT code, with a search for lower electronic states (66 atoms): 988 s on 16 vCPUs (AMD EPYC).", "r²SCAN+rVV10 force constants by finite differences in the DFT code, 4 runs (64 to 66 atoms): 484 to 1,082 s each on 16 vCPUs (AMD EPYC, Intel Xeon).", "r²SCAN+rVV10 force constants by finite differences in the DFT code (2 atoms): 25 s on 8 vCPUs (AMD EPYC)."]}